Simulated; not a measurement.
{"formula": "Sr2Ga2S5", "space_group": "Pbca", "property": "surface energy and band edges", "of": {"face": "(0 0 1)", "termination": "S, with Sr at 0.11 Å beneath it as cut"}, "method": {"name": "r²SCAN on a slab, with HSE06 for the band edges that are marked so", "program": "dft", "known_error": "In our tests on ten faces, ionisation energies were on average 0.4 eV off in HSE06 and 0.8 in r²SCAN, and up to 1.1 and 1.7 too low (MgO), and seven faces' affinities 0.3 and 0.4 eV off on average, and up to 0.9 and 1.2; the surface energy is untested."}, "notes": ["The band edges are the crystal's own, and leave out the face's states in the gap.", "The cut breaks 11.4 Sr–S (2.96 to 3.17 Å) and 2.8 Ga–S (2.28 Å) bonds per nm², for the two new faces together.", "The slab is bare and stoichiometric. A learned potential (PET-OMat) chose its cut and starting positions, from which r²SCAN relaxed it, with its middle held. A reconstruction may have been missed.", "The remaining notes are on the crystal's structure and ground state.", "The gap in r²SCAN is typically 20 to 30% too narrow, by our tests."], "values": {"surface_energy_J_per_m2": 0.68, "ionisation_energy_eV": 5.13, "electron_affinity_eV": 1.97, "ionisation_energy_hse06_eV": 5.52, "electron_affinity_hse06_eV": 1.8, "gap_at_face_eV": 2.96, "empty_surface_states_below_conduction_bottom_eV": 0.2, "tensile_surface_stress_averaged_over_directions_N_per_m": 0.4, "outer_atoms_move_out_from_slab_middle_A": {"S": -0.08}}, "structure": {"cell": {"a": 11.202, "b": 12.569, "c": 12.065}, "sites": [["Sr", "8c", -0.0005, 0.1972, 0.0236], ["Sr", "8c", 0.2478, 0.191, 0.7455], ["Ga", "8c", 0.06, 0.5485, 0.2039], ["Ga", "8c", 0.2245, 0.0273, 0.4633], ["S", "8c", 0.0067, 0.7181, 0.2235], ["S", "8c", 0.0709, 0.5635, 0.8834], ["S", "8c", 0.0964, 0.0243, 0.8788], ["S", "8c", 0.2355, 0.2045, 0.4851], ["S", "8c", 0.2484, 0.0396, 0.1375]], "relaxed_in": "r²SCAN", "starting_structure": "a measured one from the Crystallography Open Database", "slab": {"atoms": 144, "thickness_A": 24.1, "surface_cell": {"a": 11.2, "b": 12.57, "gamma": 90.0}}}, "ground_state": {"method": "r²SCAN", "program": "dft", "energy_above_hull_meV_per_atom": 7, "magnetic_order": "none"}, "notes_on_the_results": {"notes": ["Another cut of this face gives 0.63 J/m².", "Another cut of this face gives 0.65 J/m²."]}, "run_times": {"this_property": ["The learned potential PET-OMat, first guess at the structure, which DFT may not use (72 atoms): 16 s on 4 vCPUs (AMD EPYC).", "The learned potential PET-OMat, screening and relaxations of candidate slabs, 4 runs: from 1.7 min (at most 128 atoms, 1 face) to 12 min (at most 200 atoms, 9 faces) on 16 vCPUs (AMD EPYC), summing to 19 min.", "r²SCAN relaxation in a fixed cell (72 atoms, 4 k-points, cell with vacuum, 5 steps): 3.8 min on 4 vCPUs (Intel Xeon 6975P-C).", "r²SCAN relaxation in a fixed cell, 11 runs (4 k-points, cell with vacuum): from 64 s (72 atoms, 5 steps) to 5.0 min (144 atoms, 7 steps) on 16 vCPUs (Intel Xeon), summing to 31 min.", "r²SCAN single point, 4 runs (72 atoms): from 37 s (1 k-point, cell with vacuum) to 2.2 min (12 k-points) on 4 vCPUs, summing to 4.8 min.", "r²SCAN single point, 17 runs: from 26 s (72 atoms, 2 k-points, cell with vacuum) to 3.6 min (144 atoms, 4 k-points, cell with vacuum) on 16 vCPUs (Intel Xeon), summing to 21 min.", "r²SCAN single point with band energies, 7 runs (4 k-points): from 48 s (72 atoms, bands at 1 k-point) to 12 min (144 atoms, bands at 12 k-points, cell with vacuum) on 16 vCPUs, summing to 53 min.", "HSE06 single point (72 atoms, 2 k-points): 27 s on 32 vCPUs (AMD EPYC).", "HSE06 single point, 6 runs (72 atoms, cell with vacuum): from 68 s (1 k-point) to 2.8 min (2 k-points) on 16 vCPUs (Intel Xeon), summing to 13 min.", "Together these used 37 vCPU-hours.", "These runs were for 6 cuts of its faces together."]}}